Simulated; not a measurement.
{"formula": "Ga2O3", "space_group": "R-3c", "property": "a dopant's or impurity's charge states, levels and formation energy", "of": {"defect": "Si on Ga's site"}, "series": ["Guests on Ga's site in Ga2O3 (R-3c)", "Si on Ga's site in different crystals"], "results": {"r²SCAN": {"method": {"name": "r²SCAN supercell at one k-point, searched from several starting structures in PBEsol, corrected for its size, and set against HSE06's band edges, with the energies of the states that are stable or nearly so from a larger supercell of 190 atoms", "program": "VASP 6.6.1 for the supercells and the alignment of the band edges, and our DFT code for the host's permittivities, gap in HSE06 and competing phases, with our own scripts for the search, the relaxations and the size correction", "known_error": "As it's run here, 16 levels of single donors were 0.12 eV from measured ones on average, or 39% of their mean depth. It gave no value for 4 more, which may be the harder ones. The tests of the method as it's run here weren't blind: the calculation, and our rules for which values count, were refined after results on those cases had been seen, though nothing was fitted to them. With earlier builds and no larger supercell, a blind test missed our pass mark on 20 donors, whose depths were 0.15 eV from measured ones on average (75% of the mean depth). Formation energies were checked only for 8 interstitial 3d metals in Si, and were 0.43 eV (16%) from measured ones on average, and mostly too low.", "formation_energies": "They are VASP's, all raised by 0.05 eV, which is our DFT code's difference from it on single points at a charge of +1, each with its own elements. That is because VASP's PAW files here are lighter."}, "values": {"host_band_gap_in_HSE06_eV": 4.64, "stable_charges": [1, 0], "transition_levels": [{"charges": "+1/0", "rests_on": "a hydrogen-like model with r²SCAN's band mass", "above_valence_band_eV": 4.62, "below_conduction_band_eV": 0.02, "kind": "shallow donor"}], "formation_energy_with_fermi_level_at_valence_band_top_eV": {"+1": -2.61, "0": 2.01}, "formation_energy_with_fermi_level_in_mid_gap_eV": -0.29, "growth_for_these_energies": {"favours_the_defect": "most", "chemical_potentials_from_elements_at_0_K_eV": {"Si": -2.39, "Ga": -0.17}, "in_equilibrium_with": ["solid GaO from our own calculations", "solid SiO₂ from the Materials Project"]}}, "bader_charges": {"method": "Bader's partition of r²SCAN's density in our DFT code, on VASP's structures and spins, in units of e. They are usually much smaller than formal charges.", "by_the_cell's_charge": {"+1": {"guest": 3.3, "atom_that_it_replaces": 2.01, "nearest_neighbours": [{"element": "O", "count": 6, "mean_charge": -1.45, "in_the_perfect_crystal": -1.34}]}}}, "second_code": {"method": "Our DFT code repeated the stable states in r²SCAN as single points on VASP's structures and spins, with its own PAW files and its own energies of the elements. It then searched each for a lower electronic state, with the spin free and the atoms held. The structures, the band edges, any change in a larger supercell and any hydrogen-like estimate are taken from the first calculation, so those aren't checked.", "formation_energy_from_the_elements_in_mid_gap": {"VASP_eV": -2.56, "dft_eV": -2.51, "difference_as_percent": 2.1}, "search_by_charge": {"+1": "It found no state more than 0.05 eV lower."}}}, "HSE06": {"method": {"name": "HSE06 supercell at one k-point, with the atoms relaxed from where r²SCAN left them after a search in PBEsol, and corrected for its size, with r²SCAN's changes of energy in a larger supercell of 190 atoms", "program": "Our DFT code, after the semilocal runs in VASP 6.6.1, with our own scripts for the search, the relaxations and the size correction", "known_error": "As it's run here, 19 levels of single donors were 0.10 eV from measured ones on average, or 32% of their mean depth. It gave no value for 1 more, which may be the harder ones. The tests of the method as it's run here weren't blind: the calculation, and our rules for which values count, were refined after results on those cases had been seen, though nothing was fitted to them. With an earlier build of VASP, no larger supercell and the atoms held, a blind test missed our pass mark on 20 donors, whose depths were 0.13 eV from measured ones on average (59% of the mean depth)."}, "values": {"host_band_gap_eV": 4.64, "stable_charges": [1, 0], "transition_levels": [{"charges": "+1/0", "rests_on": "a hydrogen-like model with r²SCAN's band mass", "above_valence_band_eV": 4.62, "below_conduction_band_eV": 0.02, "kind": "shallow donor"}]}}, "DD-RSH-CAM": {"method": {"name": "DD-RSH-CAM supercell at one k-point, with the atoms relaxed from where r²SCAN left them after a search in PBEsol, and corrected for its size, with r²SCAN's changes of energy in a larger supercell of 190 atoms", "program": "Our DFT code, after the semilocal runs in VASP 6.6.1, with our own scripts for the search, the relaxations and the size correction", "known_error": "As it's run here, 20 levels of single donors were 0.15 eV from measured ones on average, or 50% of their mean depth, and mostly too deep. The tests of the method as it's run here weren't blind: the calculation, and our rules for which values count, were refined after results on those cases had been seen, though nothing was fitted to them. With an earlier build of VASP, no larger supercell and the atoms held, a blind test missed our pass mark on 17 donors, whose depths were 0.19 eV from measured ones on average (79% of the mean depth)."}, "values": {"host_band_gap_eV": 5.89, "stable_charges": [1, 0], "transition_levels": [{"charges": "+1/0", "rests_on": "a hydrogen-like model with r²SCAN's band mass", "above_valence_band_eV": 5.87, "below_conduction_band_eV": 0.02, "kind": "shallow donor"}]}}}, "agreement": "The functionals r²SCAN, HSE06 and DD-RSH-CAM agree that this defect can turn positive (a donor level), and that it is stable at a charge of +1 and 0. A level counts here however deep it is, and needn't dope the crystal. The one level that can be compared is (+1/0): r²SCAN, HSE06 and DD-RSH-CAM make it shallow by the same hydrogen-like model, and differ by under 1% of the gap. These results aren't independent: the hybrids start from r²SCAN's structures and spins, or from each other's, and try no other charge, and r²SCAN takes HSE06's band edges.", "formation_energy_from_the_elements_in_mid_gap": {"about": "The guest comes from its element at 0 K, and any atom that it replaces returns to its own, so no compound limits their chemical potentials. The Fermi level is in the middle of HSE06's gap, and each method has its own lowest charge there. The elements have r²SCAN's structures and magnetic orders in each method, but for weak moments and moves worth under 0.05 eV, and any change that r²SCAN found in a larger supercell is added in each. Unless it's noted otherwise, the r²SCAN and rev-vdW-DF2 values are VASP's, shifted by our DFT code's difference from it on single points in r²SCAN. The HSE06 value comes from the same code and supercells as its levels, with no dispersion forces. The rev-vdW-DF2 value comes from single points in VASP on r²SCAN's structures and spins, at each charge within 0.5 eV of the lowest in r²SCAN. HSE06's and rev-vdW-DF2's formation energies haven't been checked against measurements.", "r²SCAN": {"program": "VASP, shifted towards our DFT code", "charge": 1, "energy_eV": -2.51}, "HSE06": {"program": "our DFT code", "charge": 1, "energy_eV": -2.59, "by_charge_with_fermi_level_at_valence_band_top_eV": {"+1": -4.91}}, "rev-vdW-DF2": {"program": "VASP, shifted towards our DFT code", "charge": 1, "energy_eV": -2.71}, "agreement": {"on_the_sign": "they agree", "spread_eV": 0.2, "spread_as_percent_of_the_mean_size": 8}}, "explaining_quantities": {"about": "These are for the first supercell, and the charges that came out stable, except those whose energy is only an estimate. Each functional relaxes from the last one's structure, and stops once it's predicted to gain under 8 meV more (16 in r²SCAN, after its first step), so distances may be a few hundredths of an Å off its own minimum, or still the last one's. One k-point can split bonds that should be equal, by as much as 6% for a soft centre in a narrow gap, and so a splitting of that size doesn't show a real distortion. A guest's move off its site may be false too. Orbitals are Kohn–Sham ones at the supercell's one k-point, which misses the band edges, and count from that functional's own valence-band top with no correction for the cell's charge, so they aren't transition levels. The nearest atoms needn't all be bonded.", "host_band_edges_on_r²SCAN's_structure_with_the_mean_potentials_aligned": {"r²SCAN": {"valence_band_top_eV": 0.0, "conduction_band_bottom_eV": 3.54}, "HSE06": {"valence_band_top_eV": -0.8, "conduction_band_bottom_eV": 3.83}}, "host_static_permittivity_in_r²SCAN_principal_values": [12.3, 12.3, 18.1], "r²SCAN": {"moments_and_shares": "within VASP's atomic spheres", "nearest_atoms_of_the_replaced_atom_Å": {"O": [1.93, 1.93, 1.93, 2.07, 2.07, 2.07]}, "by_charge": {"+1": {"nearest_atoms_Å": {"O": [1.77, 1.78, 1.78, 1.9, 1.9, 1.9]}, "guest_off_its_site_Å": 0.11, "largest_move_of_a_host_atom_Å": 0.2, "the_cell's_moment_μB": 0, "highest_filled_orbital": {"eV": -0.13, "percent_on_the_guest": 0}, "lowest_empty_orbital": {"eV": 4.6, "percent_on_the_guest": 1}}}}, "HSE06": {"moments_and_shares": "Hirshfeld's and Voronoi's, in our DFT code", "nearest_atoms_of_the_replaced_atom_Å": {"O": [1.93, 1.93, 1.93, 2.07, 2.07, 2.07]}, "by_charge": {"+1": {"nearest_atoms_Å": {"O": [1.77, 1.77, 1.77, 1.89, 1.89, 1.9]}, "guest_off_its_site_Å": 0.12, "largest_move_of_a_host_atom_Å": 0.21, "the_cell's_moment_μB": 0, "highest_filled_orbital": {"eV": -0.14, "percent_on_the_guest": 0}, "lowest_empty_orbital": {"eV": 5.72, "percent_on_the_guest": 1}}}}, "DD-RSH-CAM": {"moments_and_shares": "Hirshfeld's and Voronoi's, in our DFT code", "nearest_atoms_of_the_replaced_atom_Å": {"O": [1.93, 1.93, 1.93, 2.07, 2.07, 2.07]}, "by_charge": {"+1": {"nearest_atoms_Å": {"O": [1.77, 1.77, 1.77, 1.89, 1.89, 1.89]}, "guest_off_its_site_Å": 0.11, "largest_move_of_a_host_atom_Å": 0.21, "the_cell's_moment_μB": 0, "highest_filled_orbital": {"eV": -0.14, "percent_on_the_guest": 0}, "lowest_empty_orbital": {"eV": 7.04, "percent_on_the_guest": 1}}}}}, "structure": {"host": {"relaxed_in": "r²SCAN", "relaxed_by": "our DFT code", "cell": {"a": 4.986, "c": 13.444}, "sites": [["Ga", "12c", 0, 0, 0.1446], ["O", "18e", 0.3036, 0, 0.25]], "starting_structure": "a measured one from the Crystallography Open Database"}, "defect_in_r²SCAN": {"supercell_vectors_Å": [[-4.986, -8.635, 0.0], [-9.971, 0.0, 0.0], [-4.986, -2.878, -8.962]], "the_16_nearest_atoms_from_the_guest_by_charge_Å": {"+1": [["O", 0.7, -1.39, -0.84], ["O", 0.86, 1.31, -0.84], ["O", -1.56, 0.09, -0.85], ["O", -0.7, 1.24, 1.25], ["O", 1.43, -0.01, 1.25], ["O", -0.73, -1.23, 1.25], ["Ga", 0.0, 0.0, 2.8], ["Ga", -2.49, 1.45, 0.48], ["Ga", -0.01, -2.88, 0.49], ["Ga", 2.5, 1.43, 0.48], ["Ga", -2.46, -1.43, -1.74], ["Ga", 2.47, -1.42, -1.74], ["Ga", 0.0, 2.85, -1.74], ["O", -1.5, -2.88, -0.93], ["O", 3.25, 0.14, -0.93], ["O", -1.75, 2.74, -0.93]]}}}, "notes": {"on all the methods": ["Charges from +1 to −1 were calculated, in a supercell of 80 atoms whose images lie 10.0 Å apart. There, at one mean-value k-point, away from Γ, VASP relaxed 20 defect structures with PBEsol, and then, with r²SCAN, the best at each charge that the defect held. A relaxation stops, often at its first step in the second functional, once it is predicted to gain under 4 meV more in the first or 8 meV in the second (16 after its first step), and that gain is counted. One that runs out of steps may have up to 50 meV left. The size correction (after Kumagai and Oba) uses a static permittivity of 12.3 to 18.1 by axis. Of the structures in PBEsol, 4 began from random distortions, at a charge of +1. Where PBEsol left other forms near the best there, the lowest few were relaxed in r²SCAN too. Last, two in PBEsol began from the best structure of a nearby charge. That stage found no clearly lower state that is counted.", "At a charge of −1 the extra electrons spread widely from each of the search's usual starting structures that settled in PBEsol, whose conduction band lies too low. So four distorted starting structures were relaxed again at a k-point where that band lies 0.93 eV higher. The lowest structure that kept those electrons localised was relaxed in r²SCAN at the usual k-point, and kept them there too.", "Only the nearest neighbours are listed, so longer bonds may be left out.", "Every value leaves out spin–orbit coupling, which in r²SCAN hardly changes the host's gap.", "The host was relaxed with its symmetry kept. On a coarser k-mesh that both codes took, VASP's gap with the supercell's PAW files differs from our DFT code's in HSE06 by −0.019 eV (−0.4%), and in DD-RSH-CAM by −0.041 eV (−0.7%). The conduction-band bottom is set by our DFT code's gap, so depths below it from VASP's cells would change by as much against VASP's own.", "DD-RSH-CAM's share of exact exchange comes from the electronic permittivity in r²SCAN, and wasn't made self-consistent. Fitted to the screening in the random-phase approximation on r²SCAN's bands, its inverse range is 1.53 Å⁻¹.", "The search can still miss a lower structure. In 91 settled defects of a random sample, twelve further random starting structures at each charge that they held lowered the least energy at some Fermi level by over 0.1 eV in 11, in r²SCAN's first supercell. The median of those falls was 0.4 eV (17% of the gap), and the largest 1.9 eV. Counting unstable charges too, 27 of 424 states fell by over 0.1 eV. This record's values include no such further random structures.", "To scale any error here, 0.1 eV is 2.2% of this crystal's gap in HSE06. The tests and other runs of ours that the methods' notes cite mostly used earlier builds of the programs."], "on r²SCAN": ["Aligned by the mean electrostatic potential, HSE06's valence-band top lies 0.80 eV below r²SCAN's, and its conduction-band bottom 0.29 eV above r²SCAN's, whose gap is 3.54 eV with the supercell's settings. Unless it is said below, a deep level stays put while those edges move, so its depth changes by that edge's shift.", "With r²SCAN, VASP also relaxed the states that are stable or nearly so in a larger supercell, of 190 atoms whose images lie 13.3 Å apart, and corrected them likewise. That changed their energies by −0.04 eV at +1. The results include those changes, while the structures are the first cell's. Any other charge takes the change of the nearest one that was repeated. Counting from the valence-band top, the first cell alone gave (+1/0) shallow, about 0.018 eV from the conduction-band bottom by a hydrogen-like model.", "The level (+1/0) is shallow: no deeper state of its electron was found by a search that began in PBEsol, and a hydrogen-like model with a calculated band mass of 0.26 free-electron masses binds it by roughly 0.018 eV.", "At a charge of +1, it has 6 O at 1.77 to 1.90 Å, where Ga had 6 O at 1.93 to 2.07 Å.", "With the Fermi level at the valence-band top, the formation energy is 9.38 eV at a charge of −1. By these runs that charge is never stable, and in a larger cell the defect may not keep it.", "O₂ is taken as no richer than at 1000 K and 1 bar, and all else is at 0 K. With the Fermi level less than 2.61 eV above the valence-band top its energy is below zero, so it would form until it had pushed the Fermi level back.", "HSE06 often makes so wide a gap too narrow, by a few tenths of an eV or, in the widest, by over 2 eV, so levels may lie further from one edge or both than is given, and one just inside the true gap may be missed. The edges' error also passes into the formation energies of charged states, and of those with a shallow or localised carrier.", "The chemical potentials rest on energies at 0 K in r²SCAN, by our DFT code, of the elements, the host and any competing phases, each relaxed within its symmetry and searched for lower magnetic states in small cells. Those phases were picked from lists of known and predicted crystals by earlier calculations and learned potentials' estimates, so one may have been missed. Unmeasured cells that seem to be only the host with a little of the guest weren't counted.", "The potentials depend on a compound of which our lists have no measured structure. If it isn't really so stable, the defect would usually cost less.", "By these energies, which may misrank them, this crystal lies at least 17 meV per atom above another form of its formula. Competing phases that are at least four fifths that formula were raised by as much for that part of their atoms, or that difference would count many times over."], "on HSE06": ["Our DFT code then relaxed the perfect cell and four of the defect's structures in HSE06, on the same lattice. The perfect cell's atoms hardly moved. The valence-band top and the gap of 4.64 eV are HSE06's by our DFT code for the crystal's own cell, whose atoms were relaxed likewise, but on a k-mesh and with its symmetry kept. That hardly changed the gap.", "At each structure's end our DFT code searched for a lower electronic state, with the net spin free. The atoms were held in that search, so it can miss a state that is lower only once they have moved. For the states that count it found none more than 0.03 eV lower.", "With r²SCAN, VASP also relaxed the states that are stable or nearly so in a larger supercell, of 190 atoms whose images lie 13.3 Å apart, and corrected them likewise. That changed their energies by −0.04 eV at +1. HSE06 wasn't run in that cell, and its energies at those charges are given the same changes. Any other charge takes the change of the nearest one that was repeated.", "As the Fermi level rises through the gap, the defect's charge goes from +1 to 0. (+1/0) is shallow: no deeper state of its electron was found, and a hydrogen-like model with a calculated band mass of 0.26 free-electron masses binds it by roughly 0.018 eV. No negative state was found to be stable in the gap.", "Counting from the valence-band top, the study from r²SCAN's energies, in the same gap, has (+1/0) shallow, about 0.018 eV from the conduction-band bottom by a hydrogen-like model.", "At a charge of +1, it has 6 O at 1.77 to 1.90 Å, where Ga had 6 O at 1.93 to 2.07 Å.", "The defect's own relaxation in HSE06 gained 0.01 eV at +1, 0.03 eV at 0 and 0.02 eV at −1.", "These further numbers aren't settled. Another state at a charge of 0 isn't counted, since some of the charge is in a band. If it is counted, then by HSE06's own states, at +1, 0 and −1, (+1/0) lies 0.81 eV inside the conduction band. The energy of so spread an electron depends on the cell. At its one k-point, the perfect crystal's lowest empty level lies 1.18 eV above the conduction-band bottom, and the electron gains up to 0.17 eV by exchange with itself.", "A shallow level's depth isn't the hybrid's own, since the model takes the mass and permittivity that the study in r²SCAN used. HSE06 often makes so wide a gap too narrow, by a few tenths of an eV or, in the widest, by over 2 eV, so levels may lie further from one edge or both than is given, and one just inside the true gap may be missed."], "on DD-RSH-CAM": ["Our DFT code then relaxed the perfect cell and four of the defect's structures in DD-RSH-CAM, on the same lattice. The perfect cell's atoms moved by up to 0.01 Å, which gained 0.00 eV, and the defect's structures were given the same moves beforehand. The valence-band top and the gap of 5.89 eV are DD-RSH-CAM's by our DFT code for the crystal's own cell, whose atoms were relaxed likewise, but on a k-mesh and with its symmetry kept. That hardly changed the gap. DD-RSH-CAM's share of exact exchange falls from 100% at short range to 25% at long range, which is the inverse of the crystal's electronic permittivity, and is half way between at 0.3 Å.", "At each structure's end our DFT code searched for a lower electronic state, with the net spin free. The atoms were held in that search, so it can miss a state that is lower only once they have moved. For the states that count it found none more than 0.03 eV lower.", "With r²SCAN, VASP also relaxed the states that are stable or nearly so in a larger supercell, of 190 atoms whose images lie 13.3 Å apart, and corrected them likewise. That changed their energies by −0.04 eV at +1. DD-RSH-CAM wasn't run in that cell, and its energies at those charges are given the same changes. Any other charge takes the change of the nearest one that was repeated.", "As the Fermi level rises through the gap, the defect's charge goes from +1 to 0. (+1/0) is shallow: no deeper state of its electron was found, and a hydrogen-like model with a calculated band mass of 0.26 free-electron masses binds it by roughly 0.018 eV. No negative state was found to be stable in the gap.", "Counting from the valence-band top, the study from r²SCAN's energies, in HSE06's gap of 4.6 eV, has (+1/0) shallow, about 0.018 eV from the conduction-band bottom by a hydrogen-like model.", "At a charge of +1, it has 6 O at 1.77 to 1.89 Å, where Ga had 6 O at 1.93 to 2.07 Å.", "The defect's own relaxation in DD-RSH-CAM gained 0.02 eV at +1, 0.07 eV at 0 and 0.08 eV at −1.", "These further numbers aren't settled. Another state at a charge of 0 isn't counted, since some of the charge is in a band. If it is counted, then by DD-RSH-CAM's own states, at +1, 0 and −1, (+1/0) lies 0.53 eV inside the conduction band. The energy of so spread an electron depends on the cell. At its one k-point, the perfect crystal's lowest empty level lies 1.25 eV above the conduction-band bottom, and the electron gains up to 0.48 eV by exchange with itself.", "A shallow level's depth isn't the hybrid's own, since the model takes the mass and permittivity that the study in r²SCAN used. In our tests on oxides of Zn, Cd or main-group metals, DD-RSH-CAM's gap was usually wider than the measured one, in nine of them by 0.7 eV on average. So this gap may be too wide, and levels may lie nearer one edge or both than is given."]}, "run_times": ["HSE06 single point, with a search for lower states, in our DFT code (80 atoms): 212 s on 8 vCPUs (AMD EPYC).", "HSE06 relaxation, with a search for lower states, in our DFT code (80 atoms): 111 s on 8 vCPUs (AMD EPYC).", "HSE06 band edges of the host in our DFT code (10 atoms): 11 s on 16 vCPUs (AMD EPYC).", "HSE06 relaxation of the host's own cell in our DFT code (10 atoms): 19 s on 8 vCPUs (AMD EPYC).", "HSE06 relaxation, with a search for lower states, in our DFT code, 3 runs (80 atoms): 15 to 18 s each on one H100.", "HSE06 relaxation, with a search for lower states, in our DFT code (80 atoms): 34 s on one H200.", "DD-RSH-CAM single point, with a search for lower states, in our DFT code (80 atoms): 341 s on 8 vCPUs (AMD EPYC).", "DD-RSH-CAM relaxation, with a search for lower states, in our DFT code (80 atoms): 235 s on 8 vCPUs (AMD EPYC).", "DD-RSH-CAM band edges of the host in our DFT code (10 atoms): 16 s on 16 vCPUs (AMD EPYC).", "DD-RSH-CAM relaxation of the host's own cell in our DFT code (10 atoms): 51 s on 8 vCPUs (AMD EPYC).", "DD-RSH-CAM band edges of the host in our DFT code (10 atoms): 34 s on 8 vCPUs (AMD EPYC).", "DD-RSH-CAM relaxation, with a search for lower states, in our DFT code, 2 runs (80 atoms): 30 to 36 s each on one H100.", "DD-RSH-CAM relaxation, with a search for lower states, in our DFT code, 2 runs (80 atoms): 27 to 31 s each on one H200.", "HSE06 single point of a reference in our DFT code, 2 runs (2 to 4 atoms): 11 to 37 s each on 8 vCPUs (AMD EPYC).", "r²SCAN single point, with a search for lower states, in our DFT code, 2 runs (80 atoms): 33 to 37 s each on 8 vCPUs (AMD EPYC).", "r²SCAN single point of a reference in our DFT code, 2 runs (2 to 4 atoms): 3 to 4 s each on 8 vCPUs (AMD EPYC)."]}